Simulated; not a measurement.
{"formula": "ScGa7N8", "space_group": "Cm", "property": "spontaneous polarisation and its reversal", "method": {"name": "r²SCAN, by the Berry phase along a path from a relaxed non-polar structure, at 0 K", "program": "The DFT code, with our own scripts for that structure, the path, the branch and the barrier", "known_error": "No measurement tests this route's polarisation, but those of 22 ferroelectric phases were typically 28% from the measured ones in our tests."}, "notes": ["The polarisation by this route is the change from the reference, a non-polar structure halfway to the reversed crystal, on the one branch that the Berry phase follows over 7 points of a path from there to the crystal, which are interpolated and not relaxed. It is the charge that this route carries, and one that moves other atoms, or turns whole molecules, can give another size or the opposite sign.", "A reference has to be non-polar with this model's order of the atoms, which can rule out the usual route, so the disordered alloy's barrier may be far lower. Two orders of one nitride alloy gave us 169 and 404 meV per atom.", "The components add as vectors along the cell's oblique axes, and so aren't projections.", "The reference was relaxed with its symmetry held, and is given with its own axes, origin and order of sites.", "The reference is the top of the path. Another route could be easier.", "The ideal field comes from the path's steepest slope of the energy against the polarisation, with the whole crystal turning over at once. Real crystals switch at far lower fields, by moving the walls between domains, if they don't break down first.", "Of six far references that were found, DFT was given only the two that a learned potential, PET-OMat, chose after relaxing each itself. No value here is the potential's.", "The remaining notes are on the crystal's structure and ground state.", "The gap in r²SCAN is typically 20 to 30% too narrow, by our tests."], "caution": "Some of these results are doubtful; see the notes after them.", "structure": {"cell": {"a": 10.434, "b": 6.445, "c": 7.64, "beta": 133}, "sites": [["Sc", "2a", 0, 0, 0], ["Ga", "2a", 0.0884, 0, 0.6671], ["Ga", "2a", 0.504, 0, 0.0043], ["Ga", "2a", 0.5812, 0, 0.6645], ["Ga", "4b", 0.2518, 0.2526, 0.5012], ["Ga", "4b", 0.338, 0.248, 0.1709], ["N", "2a", 0.1984, 0, 0.9997], ["N", "2a", 0.2771, 0, 0.6679], ["N", "2a", 0.6937, 0, 0.0023], ["N", "2a", 0.7623, 0, 0.6538], ["N", "4b", 0.027, 0.2599, 0.1763], ["N", "4b", 0.4406, 0.2518, 0.5021]], "relaxed_in": "r²SCAN", "starting_structure": "an ordered model of a disordered alloy, made by putting other elements into a structure from the Materials Project or the Crystallography Open Database and relaxing it with the learned potential PET-OMat"}, "values": {"spontaneous_polarisation_μC_per_cm2": null, "switching_barrier_upper_bound_meV_per_atom": 315, "polar_well_depth_upper_bound_meV_per_atom": null, "ideal_switching_field_upper_bound_MV_per_cm": 131, "polarisation_by_this_route_μC_per_cm2": 62.2, "its_components_along_the_axes_μC_per_cm2": {"a": 62.1, "c": 0.0}, "quanta_between_branches_μC_per_cm2": {"a": 89.0, "c": 65.2}, "shifts_along_the_polarisation_Å": {"Sc": -0.69, "Ga1": 0.87, "Ga2": 0.92, "Ga3": 0.97, "Ga4": 0.35, "Ga5": -0.15, "N1": -0.35, "N2": -0.21, "N3": 0.17, "N4": -0.44, "N5": 0.12, "N6": 0.3}, "reference_band_gap_eV": 1.86, "reference_energy_above_the_crystal_meV_per_atom": 315, "reference_structure": {"space_group": "P-1", "cell": {"a": 5.938, "b": 6.285, "c": 6.357, "alpha": 61.45, "beta": 81.23, "gamma": 68.4}, "sites": [["Sc", "1a", 0, 0, 0], ["Ga", "1d", 0.5, 0, 0], ["Ga", "2i", 0.1813, 0.5205, 0.5747], ["Ga", "2i", 0.2113, 0.9893, 0.5637], ["Ga", "2i", 0.3039, 0.429, 0.0849], ["N", "2i", 0.1769, 0.8598, 0.3592], ["N", "2i", 0.2049, 0.3348, 0.4023], ["N", "2i", 0.2201, 0.2873, 0.9062], ["N", "2i", 0.3322, 0.7747, 0.8903]]}}, "ground_state": {"method": "r²SCAN", "program": "dft", "energy_above_hull_meV_per_atom": 71, "magnetic_order": "none"}, "notes_on_the_results": {"notes": ["The polarisation is given as this route's and not as the crystal's, since a path with a barrier of over 300 meV per atom doesn't show that a field could reverse the crystal.", "The shifts of the crystal's sites run from the reference to the crystal, and are measured from the mean of the N atoms. The largest shift in any direction is 1.16 Å, of Sc.", "The path has a gap at every point that was calculated.", "The reference lies so high that it says little of how firmly the crystal is polar, and no depth is given for the polar well.", "The search went on to far references, which take a large shear, or a shift of over 1.2 Å for some atom or 0.56 Å as a root mean square. Their paths' values are printed only for comparison, since a real crystal may well not switch by so long a route.", "A far one, in space group Cmmm, lies 356 meV per atom above the crystal. Its unrelaxed path's barrier is 424 meV per atom, and it carries 129 μC/cm².", "A far one, in space group P-1, lies 391 meV per atom above the crystal. Its unrelaxed path's barrier is 487 meV per atom, and it carries 71.6 μC/cm²."]}, "run_times": {"this_property": ["r²SCAN relaxation, 6 runs (16 atoms): from 6 s (4×4×4 k-mesh, 2 steps) to 17 s (4×4×4 k-mesh, 12 steps) on 16 vCPUs (AMD EPYC), summing to 65 s.", "r²SCAN single point, 2 runs (16 atoms): 9 s (6×6×6 k-mesh) and 12 s (216 k-points) on 16 vCPUs (AMD EPYC).", "r²SCAN single point (16 atoms, 216 k-points): 10 s on 4 vCPUs (AMD EPYC).", "r²SCAN single point with band energies, 3 runs (16 atoms): from 9 s (144 k-points, bands at 155 k-points) to 14 s (4×4×4 k-mesh, bands at 197 k-points) on 16 vCPUs (AMD EPYC), summing to 36 s.", "r²SCAN single point with band energies, 5 runs (16 atoms): from 12 s (144 k-points, bands at 8 k-points) to 16 s (4×4×4 k-mesh, bands at 22 k-points) on 4 vCPUs (AMD EPYC), summing to 69 s.", "r²SCAN single point with Berry-phase polarisation, 26 runs (16 atoms, 6×6×6 k-mesh): 34 to 81 s each on 16 vCPUs (AMD EPYC), summing to 23 min.", "r²SCAN single point with Berry-phase polarisation (16 atoms, 6×6×6 k-mesh): 48 s on 4 vCPUs (AMD EPYC).", "The learned potential PET-OMat, screening of polarisation-switching paths (16 atoms, 6 paths): 27 s on 4 vCPUs (Intel Xeon).", "Together these used 6.9 vCPU-hours."]}}